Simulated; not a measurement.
{"formula": "AlN", "space_group": "F-43m", "property": "relaxed structure and formation energy", "method": {"name": "r²SCAN", "program": "dft", "known_error": "On compounds other than oxides and halides in our tests, it missed measured formation enthalpies by 0.06 eV per atom and volumes by 1.6% on average. Its competing phases and elements may have used one too. Put on one zero, their energies agreed within 0.13 meV per atom in nine of ten, but about one magnetic run in fifty ended in another state."}, "notes": ["A learned potential took the relaxation's first steps, and DFT finished it. No distortion of lower symmetry was looked for, except any that an order of spins or orbitals brings, so the crystal may be unstable against one.", "The hull is built from a list of measured and predicted phases of these elements, in the same method. Most of those were relaxed by a learned potential and then loosely by DFT, which in a few left the potential's cell as it was.", "The formation energy is relative to fcc Al and N₂ molecules.", "The relaxed crystal is itself among the listed phases, one from the Materials Project.", "The gap in r²SCAN is typically 20 to 30% too narrow, by our tests."], "structure": {"cell": {"a": 4.37}, "sites": [["Al", "4a", 0, 0, 0], ["N", "4c", 0.25, 0.25, 0.25]], "relaxed_in": "r²SCAN", "before_relaxation": {"source": "a calculated one from the Materials Cloud three-dimensional crystals database, as copied in the data set Massive Atomic Diversity", "space_group": "F-43m", "cell": {"a": 4.378}, "sites": [["Al", "4a", 0, 0, 0], ["N", "4c", 0.25, 0.25, 0.25]]}}, "values": {"formation_energy_eV_per_atom": -1.607, "energy_above_hull_meV_per_atom": 24, "cohesive_energy_eV_per_atom": 5.8, "band_gap_eV": 3.94, "gap_is_direct": false, "least_direct_gap_eV": 4.84, "density_g_per_cm3": 3.26, "volume_Å3_per_atom": 10.43, "magnetic_order": "none", "dimensions_of_bonding": 3, "is_polar": false, "nearest_neighbours_Å": {"Al–N": 1.89}, "neighbours": {"Al": "4 N at 1.89 Å [AlN₄ tetrahedron]", "N": "4 Al at 1.89 Å"}, "shortest_distances_of_other_pairs_Å": {"Al–Al": 3.09}, "lowest_mixture_of_other_formulas": [{"formula": "N2", "space_group": "Pa-3", "share_of_atoms": 0.5, "formation_energy_eV_per_atom": -0.016, "structure_is_from": "the Materials Project"}, {"formula": "Al", "share_of_atoms": 0.5}], "energy_above_that_mixture_meV_per_atom": -1599}, "measured": ["Measured: band gap 5.34 eV (zinc blende, indirect).", "Measured: band gap 5.4 eV (zincblende, 0 K).", "Measured on AlN (wurtzite, P63mc): cohesive energy 5.81 eV per atom.", "Measured on AlN (P63mc): cohesive energy 1113 kJ/mol (heats of formation).", "Measured on AlN (P63mc): cohesive energy 267 kcal/mol, or 5.79 eV per atom (four-coordinate structure).", "Measured on AlN (wurtzite, P63mc): density 3230 kg/m³ (300 K).", "Measured on AlN (P63mc): density 3.2 g/cm³ (theoretical density).", "Measured on AlN (cph, P63mc): density 3.27 g/cm³ (from lattice parameter).", "Measured on AlN (P63mc): formation enthalpy -318 kJ/mol (298 K, Kubaschewski thermochemical tables).", "Measured on AlN (P63mc): formation enthalpy -76.47 kcal/mol, or -1.658 eV/atom (single crystal, 298.15 K, direct nitridation calorimetry).", "Measured on AlN (wurtzite, P63mc): formation enthalpy -318.4 kJ/mol, or -1.65 eV/atom (300 K).", "Measured on AlN (F-43m): smallest direct gap 5.93 eV (film, spectroscopic ellipsometry).", "Measured on AlN (P63mc): volume 10.43 Å³/atom (diffraction)."], "notes_on_the_results": {"notes": ["Through its 4 N, Al shares corners with 12 Al (Al–N–Al 109°).", "The crystal lies 24 meV per atom above another structure of this formula, a measured one (COD 9008860) in space group P6_3mc. That structure has a formation energy of −1.631 eV per atom and 10.4 Å³ per atom, and is listed with 4 atoms in its primitive cell. On its own mesh of k-points, that structure's gap is 4.9 eV in r²SCAN.", "No moments survive from a start with parallel spins.", "The band gap is indirect, from Γ to X. The least direct gap lies at Γ."]}, "run_times": {"relaxation_and_ground_state": ["r²SCAN single point, 2 runs (2 atoms): 4 s (432 k-points, spin-polarised) and 4 s (12×12×12 k-mesh) on 4 vCPUs (Intel Xeon).", "r²SCAN relaxation (2 atoms, 432 k-points, 4 steps): 4 s on 4 vCPUs (Intel Xeon).", "r²SCAN single point with band energies, 3 runs (2 atoms, 432 k-points): from 4 s (bands at 96 k-points) to 5 s (bands at 6 k-points) on 4 vCPUs (Intel Xeon), summing to 13 s.", "Together these used 1.7 vCPU-minutes."]}}